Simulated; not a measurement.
{"series": "Ag through sheets with a divacancy", "what_changes": "the sheet", "about": "These values are gathered from the members' own records, and the series may have further members that aren't given here. A pair of members is compared in the methods that have both. The methods disagree on it if two put it in opposite orders, each by more than any stated margin, and it's otherwise too close to tell if one is within that margin. Signs are counted likewise. A percentage is null where the mean size is within the margin. Agreement between methods doesn't show that they're right.", "quantities": [{"quantity": "the barrier for one neutral atom to pass through, from where it lands on the upper face (0 where it falls into the opening; a low one can hide a deep trap, as it leaves out the energy to get away), in eV", "methods_and_checks": ["Plane-wave PAW DFT in our DFT code, on a neutral, free-standing sheet. r²SCAN+rVV10 (in TaS₂ and NbS₂, rev-vdW-DF2) relaxed the minima and paths, which the learned potential PET-MAD-S 1.6 proposed, and the other functionals are single points at its structures. The barriers are unchecked, as we found no measured one for a metal's passage through a known opening. Against related measurements, mostly on supported sheets or bulk crystals, r²SCAN+rVV10 missed two of our marks. Taking a top under the free atom's energy plus 0.3 eV as passable, it gave 4 of 5 reported outcomes (3 of them inferred with DFT's help), but not the only one that was blocked, Au at bilayer silica. For K on graphene it gave a binding 46% (0.46 eV) stronger, and a height just over 7% lower, than those on graphite, against marks of 25% and 7%. It met our marks on 6 bond lengths in graphene's holes (1.2% off on average; 4 are EXAFS fits of N-doped carbon powders) and on adatoms' sites and magnetism (5 of 6 right, but not Co's site). The search can miss a lower path or minimum. A second one, with other random starts and twice the effort, moved 5 of 58 random cases' barriers by over 0.1 eV: one down by 0.4 eV (53%), and four up by 8 to 14%. Another learned potential led DFT to a barrier over 0.1 eV lower in 2 of 27 (by 4 to 5%), and to such a deeper minimum in 1 of 28 (by 7% of its binding). Cells about twice as large moved 10 barriers by 0.05 eV on average (1.5% of their mean, but 45% of the smallest), and their binding energies by up to 7%, though the cases that depend most on the k-mesh weren't among them. In 4 cases VASP, on the same structures, differed by up to 0.02 eV in the barrier (at most 8%) and up to 0.13 eV in the binding energy (29% of that one)."], "members": [{"member": "graphene", "note": "A trap lies on the path, out of which the atom has to climb about 2.1 eV in r²SCAN+rVV10, more than the barrier from above. In r²SCAN+rVV10 the opening holds the atom 2.8 eV more tightly than the perfect sheet does, so getting away costs more than passing.", "r²SCAN+rVV10": 0.1, "HSE06+rVV10": 0.32, "rev-vdW-DF2": 0.2, "RPBE": 0.46}, {"member": "monolayer h-BN", "note": "In r²SCAN+rVV10 the opening holds the atom 4.2 eV more tightly than the perfect sheet does, so getting away costs more than passing.", "r²SCAN+rVV10": 0.11, "HSE06+rVV10": 0.09, "rev-vdW-DF2": 0.16, "RPBE": 0.24}], "agreement": {"margin": 0.1, "all methods": {"on_each_member's_sign": {"agree": 0, "disagree": 0, "too_close_to_tell": 2}, "on_each_pair's_order": {"agree": 0, "disagree": 0, "too_close_to_tell": 1}}, "HSE06+rVV10 against r²SCAN+rVV10": {"on_each_member's_sign": {"agree": 0, "disagree": 0, "too_close_to_tell": 2}, "on_each_pair's_order": {"agree": 0, "disagree": 0, "too_close_to_tell": 1}, "mean_difference": 0.1, "mean_absolute_difference_as_percent_of_the_mean_size": 114.3, "mean_absolute_difference_in_changes_between_members_as_percent_of_their_mean_size": null}, "rev-vdW-DF2 against r²SCAN+rVV10": {"on_each_member's_sign": {"agree": 1, "disagree": 0, "too_close_to_tell": 1}, "on_each_pair's_order": {"agree": 0, "disagree": 0, "too_close_to_tell": 1}, "mean_difference": 0.075, "mean_absolute_difference_as_percent_of_the_mean_size": 71.4, "mean_absolute_difference_in_changes_between_members_as_percent_of_their_mean_size": null}, "RPBE against r²SCAN+rVV10": {"on_each_member's_sign": {"agree": 1, "disagree": 0, "too_close_to_tell": 1}, "on_each_pair's_order": {"agree": 0, "disagree": 0, "too_close_to_tell": 1}, "mean_difference": 0.245, "mean_absolute_difference_as_percent_of_the_mean_size": 233.3, "mean_absolute_difference_in_changes_between_members_as_percent_of_their_mean_size": null}}}, {"quantity": "the atom's binding energy in the deepest minimum that was found at the opening with the sheet's atoms in their places, from the free atom (positive where it binds), in eV", "methods_and_checks": ["Plane-wave PAW DFT in our DFT code, on a neutral, free-standing sheet. r²SCAN+rVV10 (in TaS₂ and NbS₂, rev-vdW-DF2) relaxed the minima and paths, which the learned potential PET-MAD-S 1.6 proposed, and the other functionals are single points at its structures. The barriers are unchecked, as we found no measured one for a metal's passage through a known opening. Against related measurements, mostly on supported sheets or bulk crystals, r²SCAN+rVV10 missed two of our marks. Taking a top under the free atom's energy plus 0.3 eV as passable, it gave 4 of 5 reported outcomes (3 of them inferred with DFT's help), but not the only one that was blocked, Au at bilayer silica. For K on graphene it gave a binding 46% (0.46 eV) stronger, and a height just over 7% lower, than those on graphite, against marks of 25% and 7%. It met our marks on 6 bond lengths in graphene's holes (1.2% off on average; 4 are EXAFS fits of N-doped carbon powders) and on adatoms' sites and magnetism (5 of 6 right, but not Co's site). The search can miss a lower path or minimum. A second one, with other random starts and twice the effort, moved 5 of 58 random cases' barriers by over 0.1 eV: one down by 0.4 eV (53%), and four up by 8 to 14%. Another learned potential led DFT to a barrier over 0.1 eV lower in 2 of 27 (by 4 to 5%), and to such a deeper minimum in 1 of 28 (by 7% of its binding). Cells about twice as large moved 10 barriers by 0.05 eV on average (1.5% of their mean, but 45% of the smallest), and their binding energies by up to 7%, though the cases that depend most on the k-mesh weren't among them. In 4 cases VASP, on the same structures, differed by up to 0.02 eV in the barrier (at most 8%) and up to 0.13 eV in the binding energy (29% of that one)."], "members": [{"member": "graphene", "r²SCAN+rVV10": 3.09, "HSE06+rVV10": 2.85, "rev-vdW-DF2": 2.34, "RPBE": 1.15}, {"member": "monolayer h-BN", "r²SCAN+rVV10": 4.49, "HSE06+rVV10": 4.21, "rev-vdW-DF2": 4.11, "RPBE": 3.11}], "agreement": {"margin": 0.1, "all methods": {"on_each_member's_sign": {"agree": 2, "disagree": 0}, "on_each_pair's_order": {"agree": 1, "disagree": 0}}, "HSE06+rVV10 against r²SCAN+rVV10": {"on_each_member's_sign": {"agree": 2, "disagree": 0}, "on_each_pair's_order": {"agree": 1, "disagree": 0}, "mean_difference": -0.26, "mean_absolute_difference_as_percent_of_the_mean_size": 6.9, "mean_absolute_difference_in_changes_between_members_as_percent_of_their_mean_size": 2.9}, "rev-vdW-DF2 against r²SCAN+rVV10": {"on_each_member's_sign": {"agree": 2, "disagree": 0}, "on_each_pair's_order": {"agree": 1, "disagree": 0}, "mean_difference": -0.565, "mean_absolute_difference_as_percent_of_the_mean_size": 14.9, "mean_absolute_difference_in_changes_between_members_as_percent_of_their_mean_size": 26.4}, "RPBE against r²SCAN+rVV10": {"on_each_member's_sign": {"agree": 2, "disagree": 0}, "on_each_pair's_order": {"agree": 1, "disagree": 0}, "mean_difference": -1.66, "mean_absolute_difference_as_percent_of_the_mean_size": 43.8, "mean_absolute_difference_in_changes_between_members_as_percent_of_their_mean_size": 40.0}}}]}